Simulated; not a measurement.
{"formula": "CrAsTe", "space_group": "Pca2_1", "property": "electric field gradients and quadrupole couplings", "method": {"name": "r²SCAN", "program": "dft", "known_error": "In our tests on 74 crystals, none a known magnet or with a U, 83 quadrupole couplings lay typically 10% from the measured ones, but small ones can be far off, and in four salts with nearly degenerate d orbitals Fe's Mössbauer splittings were mostly 1.6 to 3 times too large."}, "notes": ["The gradients are for atoms at rest. Vzz is the tensor's principal value of largest size. A coupling is the size of eQVzz/h, for the isotope's tabulated quadrupole moment Q (Stone, IAEA, INDC(NDS)-0833, 2021).", "Spin–orbit coupling is left out, which can move the gradients at and beside Te. In our tests it moved some heavy elements' by next to nothing, and Bi's in Bi₂Se₃ by over half.", "The gradients are those of the magnetic state, whose order, uneven filling of the orbitals or slight distortion can give a site a gradient or an asymmetry that the structure's symmetry forbids. Where it makes a site's atoms differ, the largest is given. An NQR line leaves out the hyperfine field of that order, which would split it.", "The remaining notes are on the crystal's structure and ground state.", "r²SCAN can choose the wrong magnetic order, or give one to a crystal that really has none."], "caution": "The crystal's structure or ground state is in some doubt; see the notes after the results.", "values": {"sites": {"Cr": {"Vzz_1e21_V_per_m2": -0.3, "asymmetry": 0.49, "isotope": "53Cr", "quadrupole_coupling_size_MHz": 1.07, "highest_NQR_line_MHz": 0.556}, "As": {"Vzz_1e21_V_per_m2": 30.2, "asymmetry": 0.03, "Vzz_axis": "towards a neighbouring Te", "isotope": "75As", "quadrupole_coupling_size_MHz": 227, "highest_NQR_line_MHz": 114}, "Te": {"Vzz_1e21_V_per_m2": 35.6, "asymmetry": 0.03}}}, "structure": {"cell": {"a": 6.395, "b": 6.403, "c": 6.397}, "sites": [["Cr", "4a", 0.0135, 0.2297, 0], ["As", "4a", 0.122, 0.1236, 0.3723], ["Te", "4a", 0.1136, 0.6401, 0.1087]], "relaxed_in": "r²SCAN", "starting_structure": "a calculated one from the Alexandria database"}, "ground_state": {"method": "r²SCAN", "program": "dft", "energy_above_hull_meV_per_atom": 6, "magnetic_order": "ferromagnetic"}, "notes_on_the_results": {"notes": ["Among the atoms of As, Vzz lies along 4 different directions.", "By Löwdin's projections, As's p orbital along the axis of Vzz holds 0.92 electrons, and the two across it 1.38 each on average. These counts move charge from anions to cations, so they compare only between sites with like neighbours, and to about 0.03 electron. In our tests such counts followed large changes of a gradient, but not always those of about 10%.", "The remaining notes are on the crystal's structure and ground state.", "Without a U, the gap in r²SCAN of a compound with moments on an open d shell can be several times too narrow."]}, "run_times": {"this_property": ["r²SCAN single point with electric field gradients (12 atoms, 128 k-points, spin-polarised): 95 s on 4 vCPUs (AMD EPYC).", "r²SCAN single point (12 atoms, 128 k-points, spin-polarised): 2.0 min on 4 vCPUs (AMD EPYC).", "Together these used 14 vCPU-minutes."]}}